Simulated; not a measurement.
{"formula": "Al7BN8", "space_group": "Cm", "property": "a dopant's or impurity's charge states, levels and formation energy", "of": {"defect": "interstitial Pd"}, "series": ["Guests between the atoms in Al7BN8 (Cm)", "Pd between the atoms in different crystals"], "results": {"r²SCAN": {"method": {"name": "r²SCAN supercell at one k-point, searched from several starting structures in PBEsol, with more supplied afterwards, corrected for its size, and set against HSE06's band edges, with the energies of the states that are stable or nearly so from a larger supercell of 240 atoms", "program": "VASP 6.6.1 for the supercells and the alignment of the band edges, and our DFT code for the host's permittivities, gap in HSE06 and competing phases, with our own scripts for the search, the relaxations and the size correction", "known_error": "As it's run here, against 10 measured levels of interstitials (all in Si or Ge), this method was 0.08 eV off on average, or 7% of the gap (18% at worst), where guessing mid-gap is 27% off. Any that it didn't find in the gap (2) count as at its edge. That passed our mark. As it's run here, against 33 measured levels of 4d and 5d metals on a site (21 in Si or Ge), this method was 0.18 eV off on average, or 14% of the gap (35% at worst), and mostly too high, where guessing mid-gap is 26% off. Any that it didn't find in the gap (5) count as at its edge. That passed our mark. The tests of the method as it's run here weren't blind: the calculation, and our rules for which values count, were refined after results on those cases had been seen, though nothing was fitted to them. Formation energies were checked only for 8 interstitial 3d metals in Si, and were 0.43 eV (16%) from measured ones on average, and mostly too low.", "formation_energies": "They are VASP's, all lowered by 0.08 eV, which is our DFT code's difference from it on single points at a charge of 0, each with its own elements. That is because VASP's PAW files here are lighter."}, "values": {"host_band_gap_in_HSE06_eV": 5.08, "stable_charges": [3, 2, 0, -2], "further_charges_may_be_stable": true, "transition_levels": [{"charges": "+3/+2", "above_valence_band_eV": 0.94, "below_conduction_band_eV": 4.14}, {"charges": "+2/0", "above_valence_band_eV": 1.69, "below_conduction_band_eV": 3.39}, {"charges": "0/-2", "above_valence_band_eV": 4.55, "below_conduction_band_eV": 0.53}], "formation_energy_with_fermi_level_at_valence_band_top_eV": {"+4": -0.84, "+3": -0.93, "+2": 0.01, "+1": 1.72, "0": 3.4, "-1": 8.02, "-2": 12.5, "-3": 17.63, "-4": 23.0}, "formation_energy_with_fermi_level_in_mid_gap_eV": 3.4, "growth_for_these_energies": {"favours_the_defect": "most", "chemical_potentials_from_elements_at_0_K_eV": {"Pd": -0.13}, "in_equilibrium_with": ["the phases into which the crystal would decompose, in its place", "N₂ gas at 1000 K and 1 bar", "solid Pd₅Al₂ (structure by analogy)", "solid AlN from the Materials Project"]}, "unpaired_electrons": {"+3": 1, "+2": 0, "0": 0, "-2": 0}, "capture_of_a_carrier": {"charge_before": 2, "captures": "electron", "zero_phonon_line_eV": 3.38, "relaxation_energy_eV": 1.09, "mean_phonon_energy_meV": null, "huang_rhys_factor": null, "classical_barrier_to_nonradiative_capture_eV": null, "emission_peak_if_radiative_eV": 2.29, "emission_width_at_300_K_eV": null}}, "bader_charges": {"method": "Bader's partition of r²SCAN's density in our DFT code, on VASP's structures and spins, in units of e. They are usually much smaller than formal charges.", "by_the_cell's_charge": {"+3": {"guest": 0.76, "nearest_neighbours": [{"element": "N", "count": 4, "mean_charge": -2.1, "in_the_perfect_crystal": -2.41}]}, "+2": {"guest": 0.51, "nearest_neighbours": [{"element": "N", "count": 4, "mean_charge": -2.21, "in_the_perfect_crystal": -2.41}]}, "0": {"guest": -0.33, "nearest_neighbours": [{"element": "Al", "count": 4, "mean_charge": 2.5, "in_the_perfect_crystal": 2.5}, {"element": "B", "count": 1, "mean_charge": 1.94, "in_the_perfect_crystal": 2.16}, {"element": "N", "count": 2, "mean_charge": -2.19, "in_the_perfect_crystal": -2.39}]}, "−2": {"guest": -0.52, "nearest_neighbours": [{"element": "B", "count": 1, "mean_charge": 0.89, "in_the_perfect_crystal": 2.16}]}}}, "second_code": {"method": "Our DFT code repeated the stable states in r²SCAN as single points on VASP's structures and spins, with its own PAW files and its own energies of the elements. It then searched each for a lower electronic state, with the spin free and the atoms held. The structures, the band edges, any change in a larger supercell and any hydrogen-like estimate are taken from the first calculation, so those aren't checked.", "levels_above_valence_band": {"(+3/+2)": {"VASP_eV": 0.94, "dft_eV": 0.93, "difference_as_percent_of_the_gap": -0.3}, "(+2/0)": {"VASP_eV": 1.69, "dft_eV": 1.68, "difference_as_percent_of_the_gap": -0.3}, "(0/−2)": {"VASP_eV": 4.55, "dft_eV": 4.54, "difference_as_percent_of_the_gap": -0.4}}, "formation_energy_from_the_elements_in_mid_gap": {"VASP_eV": 3.34, "dft_eV": 3.27, "difference_as_percent": -2.4}, "search_by_charge": {"+3": "It found no state more than 0.05 eV lower.", "+2": "It found no state more than 0.05 eV lower.", "0": "It found no state more than 0.05 eV lower.", "−2": "It found no state more than 0.05 eV lower."}}, "g0w0": {"method": "Our DFT code ran G₀W₀ from r²SCAN, without spin–orbit coupling, on the host's own cell, with a k-mesh of 3×3×3, and on the defect's closed shells, with the supercell's 96 sites and one k-point. A closed shell's quasiparticle gives the level with the atoms held, and our own code corrects that for the cell's size, taking its charge as a point. VASP's energy of the relaxation that follows is added where an electron leaves, and subtracted where one arrives. A level that takes several electrons at once is the mean of its steps. These levels weren't converged in the cell's size or checked against measurements, and a d or f level can depend strongly on the functional from which G₀W₀ starts.", "host's_gap_eV": 5.84, "levels": {"(+3/+2)": {"r²SCAN's_level_as_percent_of_HSE06's_gap": 19, "G₀W₀'s_level_above_its_valence_band_eV": 1.09, "as_percent_of_its_gap": 19, "steps": [{"from_charge": 2, "to_charge": 3, "G₀W₀'s_level_with_the_atoms_held_eV": 0.46, "r²SCAN's_relaxation_energy_in_the_first_supercell_eV": 0.57, "change_in_a_larger_supercell_eV": 0.06}]}, "(+2/0)": {"r²SCAN's_level_as_percent_of_HSE06's_gap": 33, "G₀W₀'s_level_above_its_valence_band_eV": 1.81, "as_percent_of_its_gap": 31, "steps": [{"from_charge": 2, "to_charge": 1, "G₀W₀'s_level_with_the_atoms_held_eV": 3.01, "change_in_a_larger_supercell_eV": -0.2}, {"from_charge": 0, "to_charge": 1, "G₀W₀'s_level_with_the_atoms_held_eV": 1.11, "r²SCAN's_relaxation_energy_in_the_first_supercell_eV": 0.65, "change_in_a_larger_supercell_eV": 0.01}]}, "(0/−2)": {"r²SCAN's_level_as_percent_of_HSE06's_gap": 90, "G₀W₀'s_level_above_its_valence_band_eV": 4.87, "as_percent_of_its_gap": 83, "steps": [{"from_charge": 0, "to_charge": -1, "G₀W₀'s_level_with_the_atoms_held_eV": 6.11, "r²SCAN's_relaxation_energy_in_the_first_supercell_eV": 1.04, "change_in_a_larger_supercell_eV": -0.03}, {"from_charge": -2, "to_charge": -1, "G₀W₀'s_level_with_the_atoms_held_eV": 3.08, "r²SCAN's_relaxation_energy_in_the_first_supercell_eV": 1.79, "change_in_a_larger_supercell_eV": -0.17}]}}}}, "HSE06": {"method": {"name": "HSE06 supercell at one k-point, with the atoms relaxed from where r²SCAN left them after a search in PBEsol, and from the structures that were supplied afterwards, and corrected for its size, with r²SCAN's changes of energy in a larger supercell of 240 atoms", "program": "Our DFT code, after the semilocal runs in VASP 6.6.1, with our own scripts for the search, the relaxations and the size correction", "known_error": "As it's run here, against 9 measured levels of interstitials (all in Si or Ge), this method was 0.13 eV off on average, or 12% of the gap (28% at worst), where guessing mid-gap is 26% off. Any that it didn't find in the gap (2) count as at its edge. That missed our pass mark, since it lacked over a fifth of the levels. It gave no value for 1 more. As it's run here, against 33 measured levels of 4d and 5d metals on a site (21 in Si or Ge), this method was 0.12 eV off on average, or 10% of the gap (32% at worst), and mostly too high, where guessing mid-gap is 26% off. Any that it didn't find in the gap (6) count as at its edge. That passed our mark. The tests of the method as it's run here weren't blind: the calculation, and our rules for which values count, were refined after results on those cases had been seen, though nothing was fitted to them."}, "values": {"host_band_gap_eV": 5.04, "stable_charges": [3, 2, 0, -2], "transition_levels": [{"charges": "+3/+2", "above_valence_band_eV": 0.62, "below_conduction_band_eV": 4.42}, {"charges": "+2/0", "above_valence_band_eV": 1.6, "below_conduction_band_eV": 3.44}, {"charges": "0/-2", "above_valence_band_eV": 4.45, "below_conduction_band_eV": 0.6}]}}, "DD-RSH-CAM": {"method": {"name": "DD-RSH-CAM supercell at one k-point, with the atoms relaxed from where r²SCAN left them after a search in PBEsol, and from the structures that were supplied afterwards, and corrected for its size, with r²SCAN's changes of energy in a larger supercell of 240 atoms", "program": "Our DFT code, after the semilocal runs in VASP 6.6.1, with our own scripts for the search, the relaxations and the size correction", "known_error": "As it's run here, against 9 measured levels of interstitials (all in Si or Ge), this method was 0.23 eV off on average, or 20% of the gap (54% at worst), and mostly too high, where guessing mid-gap is 26% off. Any that it didn't find in the gap (2) count as at its edge. That missed our pass mark, since it lacked over a fifth of the levels. It gave no value for 1 more. As it's run here, against 31 measured levels of 4d and 5d metals on a site (21 in Si or Ge), this method was 0.17 eV off on average, or 13% of the gap (32% at worst), and mostly too high, where guessing mid-gap is 25% off. Any that it didn't find in the gap (6) count as at its edge. That passed our mark. It gave no value for 2 more. The tests of the method as it's run here weren't blind: the calculation, and our rules for which values count, were refined after results on those cases had been seen, though nothing was fitted to them."}, "values": {"host_band_gap_eV": 5.89, "stable_charges": [3, 2, 0, -2, -3, -4], "transition_levels": [{"charges": "+3/+2", "above_valence_band_eV": 1.08, "below_conduction_band_eV": 4.81}, {"charges": "+2/0", "above_valence_band_eV": 2.32, "below_conduction_band_eV": 3.58}, {"charges": "0/-2", "above_valence_band_eV": 5.05, "below_conduction_band_eV": 0.84}, {"charges": "-2/-3", "above_valence_band_eV": 5.73, "below_conduction_band_eV": 0.16}, {"charges": "-3/-4", "above_valence_band_eV": 5.83, "below_conduction_band_eV": 0.06}]}}}, "formation_energy_from_the_elements_in_mid_gap": {"about": "The guest comes from its element at 0 K, and any atom that it replaces returns to its own, so no compound limits their chemical potentials. The Fermi level is in the middle of HSE06's gap, and each method has its own lowest charge there. The elements have r²SCAN's structures and magnetic orders in each method, but for weak moments and moves worth under 0.05 eV, and any change that r²SCAN found in a larger supercell is added in each. Unless it's noted otherwise, the r²SCAN and rev-vdW-DF2 values are VASP's, shifted by our DFT code's difference from it on single points in r²SCAN. The HSE06 value comes from the same code and supercells as its levels, with no dispersion forces. The rev-vdW-DF2 value comes from single points in VASP on r²SCAN's structures and spins, at each charge within 0.5 eV of the lowest in r²SCAN. HSE06's and rev-vdW-DF2's formation energies haven't been checked against measurements. HSE06's value rests on elemental Pd, and a hybrid is poorly suited to a metal with partly filled d bands.", "r²SCAN": {"program": "VASP, shifted towards our DFT code", "charge": 0, "energy_eV": 3.27}, "HSE06": {"program": "our DFT code", "charge": 0, "energy_eV": 2.87, "by_charge_with_fermi_level_at_valence_band_top_eV": {"+2": -0.33, "0": 2.87, "−2": 11.77}}, "rev-vdW-DF2": {"program": "VASP, shifted towards our DFT code", "charge": 0, "energy_eV": 3.4}}, "explaining_quantities": {"about": "These are for the first supercell, and the charges that came out stable, except those whose energy is only an estimate. Each functional relaxes from the last one's structure, and stops once it's predicted to gain under 8 meV more (16 in r²SCAN, after its first step), so distances may be a few hundredths of an Å off its own minimum, or still the last one's. One k-point can split bonds that should be equal, by as much as 6% for a soft centre in a narrow gap, and so a splitting of that size doesn't show a real distortion. A guest's move off its site may be false too. Orbitals are Kohn–Sham ones at the supercell's one k-point, which misses the band edges, and count from that functional's own valence-band top with no correction for the cell's charge, so they aren't transition levels. The nearest atoms needn't all be bonded.", "host_band_edges_on_r²SCAN's_structure_with_the_mean_potentials_aligned": {"r²SCAN": {"valence_band_top_eV": 0.0, "conduction_band_bottom_eV": 4.35}, "HSE06": {"valence_band_top_eV": -0.65, "conduction_band_bottom_eV": 4.43}}, "host_static_permittivity_in_r²SCAN_principal_values": [8.9, 9.5, 9.6], "r²SCAN": {"moments_and_shares": "within VASP's atomic spheres", "by_charge": {"+3": {"nearest_atoms_Å": {"N": [2.04, 2.04, 2.05, 2.41]}, "largest_move_of_a_host_atom_Å": 3.66, "the_cell's_moment_μB": 1, "moment_on_the_guest_μB": 0.49, "highest_filled_orbital": {"eV": 0.21, "percent_on_the_guest": 45}, "lowest_empty_orbital": {"eV": 1.13, "percent_on_the_guest": 60}}, "+2": {"nearest_atoms_Å": {"N": [2.1, 2.1, 2.11, 2.53]}, "largest_move_of_a_host_atom_Å": 3.65, "the_cell's_moment_μB": 0, "highest_filled_orbital": {"eV": 1.14, "percent_on_the_guest": 64}, "lowest_empty_orbital": {"eV": 2.19, "percent_on_the_guest": 60}}, "0": {"nearest_atoms_Å": {"B": [1.88], "N": [2.07, 2.07], "Al": [2.44]}, "largest_move_of_a_host_atom_Å": 0.8, "the_cell's_moment_μB": 0, "highest_filled_orbital": {"eV": 1.1, "percent_on_the_guest": 59}, "lowest_empty_orbital": {"eV": 4.63, "percent_on_the_guest": 14}}, "-2": {"nearest_atoms_Å": {"B": [1.8], "N": [2.23, 2.23, 2.3]}, "largest_move_of_a_host_atom_Å": 1.42, "the_cell's_moment_μB": 0, "highest_filled_orbital": {"eV": 2.08, "percent_on_the_guest": 39}, "lowest_empty_orbital": {"eV": 4.36, "percent_on_the_guest": 34}}}}, "HSE06": {"moments_and_shares": "Hirshfeld's and Voronoi's, in our DFT code", "by_charge": {"+3": {"nearest_atoms_Å": {"N": [2.02, 2.02, 2.03, 2.4]}, "largest_move_of_a_host_atom_Å": 3.66, "the_cell's_moment_μB": 1, "moment_on_the_guest_μB": 0.51, "highest_filled_orbital": {"eV": 0.07, "percent_on_the_guest": 26}, "lowest_empty_orbital": {"eV": 2.08, "percent_on_the_guest": 47}}, "+2": {"nearest_atoms_Å": {"N": [2.08, 2.08, 2.1, 2.53]}, "largest_move_of_a_host_atom_Å": 3.65, "the_cell's_moment_μB": 0, "highest_filled_orbital": {"eV": 0.88, "percent_on_the_guest": 42}, "lowest_empty_orbital": {"eV": 3.21, "percent_on_the_guest": 47}}, "0": {"nearest_atoms_Å": {"B": [1.88], "N": [2.07, 2.07], "Al": [2.45]}, "largest_move_of_a_host_atom_Å": 0.8, "the_cell's_moment_μB": 0, "highest_filled_orbital": {"eV": 1.08, "percent_on_the_guest": 40}, "lowest_empty_orbital": {"eV": 5.44, "percent_on_the_guest": 6}}, "-2": {"nearest_atoms_Å": {"B": [1.79], "N": [2.23, 2.23, 2.3]}, "largest_move_of_a_host_atom_Å": 1.44, "the_cell's_moment_μB": 0, "highest_filled_orbital": {"eV": 2.24, "percent_on_the_guest": 23}, "lowest_empty_orbital": {"eV": 5.22, "percent_on_the_guest": 15}}}}, "DD-RSH-CAM": {"moments_and_shares": "Hirshfeld's and Voronoi's, in our DFT code", "by_charge": {"+3": {"nearest_atoms_Å": {"N": [2.03, 2.03, 2.03, 2.4]}, "largest_move_of_a_host_atom_Å": 3.66, "the_cell's_moment_μB": 1, "moment_on_the_guest_μB": 0.57, "highest_filled_orbital": {"eV": -0.05, "percent_on_the_guest": 19}, "lowest_empty_orbital": {"eV": 3.24, "percent_on_the_guest": 49}}, "+2": {"nearest_atoms_Å": {"N": [2.08, 2.08, 2.09, 2.56]}, "largest_move_of_a_host_atom_Å": 3.65, "the_cell's_moment_μB": 0, "highest_filled_orbital": {"eV": 0.72, "percent_on_the_guest": 34}, "lowest_empty_orbital": {"eV": 4.3, "percent_on_the_guest": 48}}, "0": {"nearest_atoms_Å": {"B": [1.87], "N": [2.07, 2.07], "Al": [2.45]}, "largest_move_of_a_host_atom_Å": 0.79, "the_cell's_moment_μB": 0, "highest_filled_orbital": {"eV": 1.13, "percent_on_the_guest": 37}, "lowest_empty_orbital": {"eV": 6.44, "percent_on_the_guest": 5}}, "-2": {"nearest_atoms_Å": {"B": [1.78], "N": [2.24, 2.24, 2.31]}, "largest_move_of_a_host_atom_Å": 1.43, "the_cell's_moment_μB": 0, "highest_filled_orbital": {"eV": 2.4, "percent_on_the_guest": 22}, "lowest_empty_orbital": {"eV": 6.18, "percent_on_the_guest": 14}}, "-3": {"nearest_atoms_Å": {"B": [1.89], "N": [2.37, 2.38, 2.38]}, "largest_move_of_a_host_atom_Å": 1.98, "the_cell's_moment_μB": 1, "moment_on_the_guest_μB": 0.24, "highest_filled_orbital": {"eV": 3.52, "percent_on_the_guest": 20}, "lowest_empty_orbital": {"eV": 5.81, "percent_on_the_guest": 21}}, "-4": {"nearest_atoms_Å": {"B": [1.88], "N": [2.2, 2.35], "Al": [2.35]}, "largest_move_of_a_host_atom_Å": 1.7, "the_cell's_moment_μB": 0, "highest_filled_orbital": {"eV": 3.69, "percent_on_the_guest": 16}, "lowest_empty_orbital": {"eV": 5.98, "percent_on_the_guest": 11}}}}}, "structure": {"host": {"relaxed_in": "r²SCAN", "relaxed_by": "our DFT code", "cell": {"a": 9.766, "b": 6.092, "c": 7.183, "beta": 132.7}, "sites": [["Al", "2a", 0, 0, 0], ["Al", "2a", 0.0951, 0, 0.6771], ["Al", "2a", 0.5158, 0, 0.004], ["Al", "4b", 0.2637, 0.2519, 0.5113], ["Al", "4b", 0.3422, 0.2447, 0.1726], ["B", "2a", 0.5887, 0, 0.6741], ["N", "2a", 0.3234, 0, 0.0039], ["N", "2a", 0.4203, 0, 0.671], ["N", "2a", 0.7938, 0, 0.9766], ["N", "2a", 0.9055, 0, 0.6749], ["N", "4b", 0.0727, 0.2707, 0.5221], ["N", "4b", 0.1504, 0.2458, 0.1743]], "starting_structure": "an ordered model of a disordered alloy, made by putting other elements into a structure from the Materials Project or the Crystallography Open Database and relaxing it with the learned potential PET-OMat"}, "defect_in_r²SCAN": {"supercell_vectors_Å": [[9.766, 0.0, 0.005], [4.883, -9.137, 0.003], [-0.018, 0.0, -10.558]], "the_16_nearest_atoms_from_the_guest_by_charge_Å": {"+3": [["N", 0.49, 1.83, -0.76], ["N", 0.49, -1.83, -0.76], ["N", -2.04, 0.0, 0.21], ["N", 0.48, 0.0, 2.37], ["N", 2.72, 0.0, 0.21], ["Al", -0.22, 1.57, -2.45], ["Al", -0.22, -1.57, -2.45], ["Al", 2.36, 1.61, -0.66], ["Al", 2.36, -1.62, -0.66], ["Al", 2.35, 0.0, 2.01], ["Al", -2.66, 1.57, -0.62], ["Al", -2.66, -1.57, -0.62], ["Al", -0.19, 3.2, 0.28], ["Al", -0.19, -3.2, 0.27], ["N", 0.47, 0.0, -3.19], ["Al", -2.57, 0.0, 2.02]], "+2": [["N", 0.45, -1.94, -0.65], ["N", 0.45, 1.94, -0.65], ["N", -2.09, 0.0, 0.32], ["N", 0.44, 0.0, 2.49], ["N", 2.66, 0.0, 0.31], ["Al", -0.26, -1.57, -2.29], ["Al", -0.26, 1.57, -2.29], ["Al", 2.29, -1.63, -0.54], ["Al", 2.29, 1.63, -0.54], ["N", 0.43, 0.0, -3.07], ["Al", 2.29, 0.0, 2.11], ["Al", -2.69, -1.56, -0.49], ["Al", -2.69, 1.56, -0.49], ["Al", -0.25, -3.22, 0.4], ["Al", -0.25, 3.23, 0.4], ["Al", -2.61, 0.0, 2.11]], "0": [["B", -0.92, -0.01, 1.64], ["N", 0.23, 2.05, -0.11], ["N", 0.23, -2.06, -0.1], ["Al", -0.55, 1.62, -1.74], ["Al", -0.55, -1.64, -1.74], ["N", 0.13, -0.01, -2.5], ["Al", 2.03, 1.6, 0.14], ["Al", 2.02, -1.62, 0.14], ["N", -2.35, -0.01, 1.26], ["N", 2.48, -0.01, 1.06], ["N", -0.15, -0.01, 2.89], ["Al", 2.03, -0.01, -2.49], ["N", -2.43, 1.5, -1.56], ["N", -2.43, -1.52, -1.56], ["Al", 1.82, -0.01, 2.79], ["Al", -2.97, 1.54, 0.23]], "-2": [["B", -1.74, 0.0, 0.48], ["N", 0.08, -1.96, -1.07], ["N", 0.08, 1.96, -1.07], ["N", 2.3, 0.0, 0.11], ["Al", 1.67, 0.0, 1.98], ["Al", 1.88, -1.61, -0.85], ["Al", 1.88, 1.61, -0.85], ["N", -3.04, 0.0, 0.04], ["N", 0.14, 0.0, 3.06], ["Al", -0.7, -1.55, -2.67], ["Al", -0.7, 1.55, -2.67], ["Al", -0.7, -3.1, 0.08], ["Al", -0.71, 3.11, 0.08], ["Al", -0.73, -1.58, 2.83], ["Al", -0.73, 1.59, 2.83], ["N", -0.1, 0.0, -3.54]]}}}, "notes": {"on all the methods": ["Charges from +4 to −4 were calculated, in a supercell of 96 atoms whose images lie 9.8 Å apart. There, at one mean-value k-point, away from Γ, VASP relaxed 316 defect structures with PBEsol, and then, with r²SCAN, the best at each charge that the defect held. A relaxation stops, often at its first step in the second functional, once it is predicted to gain under 4 meV more in the first or 8 meV in the second (16 after its first step), and that gain is counted. One that runs out of steps may have up to 50 meV left. The size correction (after Kumagai and Oba) uses a static permittivity of 8.9 to 9.6 by axis. Of the structures in PBEsol, 192 began from random places, at charges of +4, +3, +2, +1, 0, −1, −2 and −3, and eight of these came to no usable end. An earlier best structure at each such charge was also relaxed further in PBEsol, towards a tolerance of 0.2 meV. Where PBEsol left other forms near the best there, the lowest few were relaxed in r²SCAN too. Last, seven in PBEsol began from the best structure of a nearby charge. That stage found no clearly lower state that is counted. Since the first supercell's size can decide between close structures, one more of them, at a charge of −2, was relaxed in r²SCAN in a larger one too. No clearly lower state came of that. After all that, six more structures were supplied, since other runs of ours suggested a lower state or a further stable charge. At +4, +3, +2, −2, −3 and −4 there were six that we had reached by relaxations, at this charge or others, from a structure that our searches by DFT had found for another guest in this crystal. Each was relaxed in r²SCAN in the first supercell and, if it was sound there, in the larger one, which decides. That lowered r²SCAN's own state by 1.10 eV at +4, 1.79 eV at +3, 0.80 eV at +2, 0.77 eV at −2, 0.70 eV at −3 and 1.57 eV at −4. Each form that we had reached so was also tried in PBEsol at any nearby charge where it seemed promising, and only the best were supplied.", "But for what was supplied, only its likeliest places and some random ones were calculated, so a lower one may have been missed.", "A guest that takes a host atom's site, and leaves that atom between the others, can count as this defect too, but the search often misses such forms. The values aren't compared with those of the two as separate defects, which may cost less.", "Only the nearest neighbours are listed, so longer bonds may be left out.", "Every value leaves out spin–orbit coupling, which in r²SCAN hardly changes the host's gap.", "The host was relaxed with its symmetry kept. On a coarser k-mesh that both codes took, VASP's gap with the supercell's PAW files differs from our DFT code's in HSE06 by −0.005 eV (−0.1%), and in DD-RSH-CAM by −0.019 eV (−0.3%).", "DD-RSH-CAM's share of exact exchange comes from the electronic permittivity in r²SCAN, and wasn't made self-consistent. Fitted to the screening in the random-phase approximation on r²SCAN's bands, its inverse range is 1.45 Å⁻¹.", "The search can still miss a lower structure. In 91 settled defects of a random sample, twelve further random starting structures at each charge that they held lowered the least energy at some Fermi level by over 0.1 eV in 11, in r²SCAN's first supercell. The median of those falls was 0.4 eV (17% of the gap), and the largest 1.9 eV. Counting unstable charges too, 27 of 424 states fell by over 0.1 eV. This record's search had one more round than was tested there, and how often that still misses a structure wasn't measured.", "To scale any error here, 0.1 eV is 2% of this crystal's gap in HSE06. The tests and other runs of ours that the methods' notes cite mostly used earlier builds of the programs."], "on r²SCAN": ["Aligned by the mean electrostatic potential, HSE06's valence-band top lies 0.65 eV below r²SCAN's, and its conduction-band bottom 0.08 eV above r²SCAN's, whose gap is 4.35 eV with the supercell's settings. Unless it is said below, a deep level stays put while those edges move, so its depth changes by that edge's shift.", "With r²SCAN, VASP also relaxed the states that are stable or nearly so in a larger supercell, of 240 atoms whose images lie 14.4 Å apart, and corrected them likewise. That changed their energies by −0.15 eV at +4, +0.01 eV at +3, +0.08 eV at +2, −0.13 eV at +1, −0.11 eV at 0, −0.14 eV at −1, −0.31 eV at −2, −0.12 eV at −3 and −0.61 eV at −4. The results include those changes, while the structures are the first cell's. Any other charge takes the change of the nearest one that was repeated. Counting from the valence-band top, the first cell alone gave (+3/+2) at 0.88 eV; (+2/0) at 1.79 eV; (0/−1) at 4.65 eV; (−1/−2) at 4.65 eV; (−2/−3) at 4.94 eV. A still larger cell might move the formation energy by up to as much again, either way.", "The level (+2/0) takes more than one electron at once, but there the charge +1 lies 0.02 eV higher, so near that a negative U isn't shown. The level (0/−2) takes more than one electron at once, but there the charge −1 lies 0.07 eV higher, so near that a negative U isn't shown.", "At a charge of +2, it has 4 N at 2.10 to 2.53 Å, and one B atom has moved 3.7 Å away from it. At a charge of +3, with one unpaired electron and 58% of the atoms' spin on one Pd, it has 4 N at 2.04 to 2.41 Å, and one B atom has moved 3.7 Å away from it. At a charge of 0, it has 1 B at 1.88 Å, 2 N at 2.07 Å and 4 Al at 2.44 to 2.60 Å, and 2 N atoms have moved 0.8 Å away from it. At a charge of −2, it has 1 B at 1.80 Å, and one N atom has moved 1.4 Å away from it.", "At a charge of −4 it or the atoms near it can rearrange, but the best such structure that was found misses being stable by 0.33 eV where it comes nearest: it has 1 B at 1.88 Å, 1 N at 2.21 Å and 3 Al at 2.34 to 2.57 Å, and one N atom has moved 1.7 Å away from it.", "These energies put the crystal 135 meV per atom above its competing phases of other formulas, so it is taken as level with them, which narrows the chemical potentials' range or fixes them. From its element at 0 K, whatever else that would form, it costs 0.13 eV less.", "At a charge of +2 the defect can capture an electron from the conduction-band bottom, which frees 3.38 eV. The atoms then rearrange, by 13.6 amu^½ Å in mass-weighted distance, and give 1.09 eV to phonons, so the emission peaks at 2.29 eV. That relaxation includes its change of +0.13 eV from the first supercell to the larger one in r²SCAN, since that cell changed the two charges' energies unequally. An atom moves by 1.5 Å or more, even to the nearest copy of the final structure. Any error in HSE06's gap passes into these energies. So this capture's relaxation may include a step from one well to another, which one pair of parabolas doesn't describe, and no phonon energy, Huang–Rhys factor, barrier or width is given. This capture is at the level (+2/+1), 1.71 eV above the valence-band top and 3.38 eV below the conduction-band bottom. That isn't among the levels above, since the state at a charge of +1 misses being stable by 0.02 eV where it comes nearest. In that state, with one unpaired electron and 55% of the atoms' spin on one Pd, it has 1 B at 1.92 Å, 2 N at 2.04 Å and 4 Al at 2.54 to 2.60 Å, and 2 N atoms have moved 0.8 Å away from it. This isn't the light of a transition within Pd's own d or f shells, which wasn't calculated. The electron is taken from its band's edge, though by this method it first traps itself in this crystal, by perhaps 0.32 eV, which would lower the zero-phonon line by as much. In our tests of an earlier version of this method in GaN, emission peaks were 0.15 to 0.9 eV too low, or 4 to 26% of its gap.", "Where Pd has a partly filled d or f shell, its levels are less sure, since r²SCAN misplaces such a shell.", "N₂ is taken as no richer than at 1000 K and 1 bar, and all else is at 0 K. With the Fermi level less than 0.31 eV above the valence-band top its energy is below zero, so it would form until it had pushed the Fermi level back. No growth is in equilibrium with so unstable a crystal. ", "The size correction reaches 3.4 eV in the first supercell, so the energy at a charge of +4, +3 and −4 is less sure. HSE06 often makes so wide a gap too narrow, by a few tenths of an eV or, in the widest, by over 2 eV, so levels may lie further from one edge or both than is given, and one just inside the true gap may be missed. The edges' error also passes into the formation energies of charged states, and of those with a shallow or localised carrier.", "The chemical potentials rest on energies at 0 K in r²SCAN, by our DFT code, of the elements, the host and any competing phases, each relaxed within its symmetry and searched for lower magnetic states in small cells. Those phases were picked from lists of known and predicted crystals by earlier calculations and learned potentials' estimates, so one may have been missed. Unmeasured cells that seem to be only the host with a little of the guest weren't counted.", "The potentials depend on a compound of which our lists have no measured structure. If it isn't really so stable, the defect would usually cost less.", "At a charge of +3 and +2 it has in effect taken one B's site in the first supercell, so the atom without a site is the host's."], "on HSE06": ["Our DFT code then relaxed the perfect cell and 15 of the defect's structures in HSE06, on the same lattice. The perfect cell's atoms moved by up to 0.01 Å, which gained 0.01 eV, and the defect's structures were given the same moves beforehand. The valence-band top and the gap of 5.04 eV are HSE06's by our DFT code for the crystal's own cell, whose atoms were relaxed likewise, but on a k-mesh and with its symmetry kept. That narrowed the gap by 0.04 eV.", "At each structure's end our DFT code searched for a lower electronic state, with the net spin free. The atoms were held in that search, so it can miss a state that is lower only once they have moved. For the states that count it found none more than 0.03 eV lower.", "Last, this hybrid relaxed the defect straight from each supplied structure. At +4, +3, +2, −2, −3 and −4 that gave the state that counts, whose gain on relaxing is from there.", "With r²SCAN, VASP also relaxed the states that are stable or nearly so in a larger supercell, of 240 atoms whose images lie 14.4 Å apart, and corrected them likewise. That changed their energies by −0.15 eV at +4, +0.01 eV at +3, +0.08 eV at +2, −0.13 eV at +1, −0.11 eV at 0, −0.14 eV at −1, −0.31 eV at −2, −0.12 eV at −3 and −0.61 eV at −4. HSE06 wasn't run in that cell, and its energies at those charges are given the same changes. Any other charge takes the change of the nearest one that was repeated.", "As the Fermi level rises through the gap, the defect's charge goes from +3 to +2, then 0, then −2. (+3/+2) lies 0.62 eV above the valence-band top and 4.42 eV below the conduction-band bottom. (+2/0) lies 1.60 eV above the valence-band top and 3.44 eV below the conduction-band bottom. It takes more than one electron at once (negative U), and there the charge +1 lies 0.11 eV higher. (0/−2) lies 4.45 eV above the valence-band top and 0.60 eV below the conduction-band bottom. It takes more than one electron at once (negative U), and there the charge −1 lies 0.13 eV higher.", "Counting from the valence-band top, the study from r²SCAN's energies, in HSE06's gap of 5.08 eV on r²SCAN's structure, has (+3/+2) at 0.94 eV; (+2/0) at 1.69 eV; (0/−2) at 4.55 eV.", "At a charge of +2, it has 4 N at 2.08 to 2.53 Å, and one B atom has moved 3.7 Å away from it. At a charge of +3, with one unpaired electron and 51% of the atoms' spin on one Pd, it has 4 N at 2.02 to 2.40 Å, and one B atom has moved 3.7 Å away from it. At a charge of 0, it has 1 B at 1.88 Å, 2 N at 2.07 Å and 4 Al at 2.45 to 2.60 Å, and 2 N atoms have moved 0.8 Å away from it. At a charge of −2, it has 1 B at 1.79 Å, and one N atom has moved 1.4 Å away from it.", "The defect's own relaxation in HSE06 gained 0.04 eV at +4, 0.02 eV at +3, 0.02 eV at +2, 0.02 eV at +1, 0.01 eV at 0, 0.01 eV at −1, 0.01 eV at −2, 0.01 eV at −3 and 0.01 eV at −4.", "The following capture's numbers are only for information, and aren't settled, since one of its two states isn't counted as stable. At a charge of +2 the defect can capture an electron from the conduction-band bottom, which frees 3.33 eV. The atoms then rearrange, by 13.5 amu^½ Å in mass-weighted distance, and give 0.91 eV to phonons, so the emission peaks at 2.42 eV. That relaxation includes its change of +0.13 eV from the first supercell to the larger one in r²SCAN, since that cell changed the two charges' energies unequally. An atom moves by 1.5 Å or more, even to the nearest copy of the final structure. Any error in HSE06's gap passes into these energies. So this capture's relaxation may include a step from one well to another, which one pair of parabolas doesn't describe, and no phonon energy, Huang–Rhys factor, barrier or width is given. This capture is at the level (+2/+1), 1.71 eV above the valence-band top and 3.33 eV below the conduction-band bottom. That isn't among the levels above, since the state at a charge of +1 misses being stable by 0.11 eV where it comes nearest. In that state, with one unpaired electron and 49% of the atoms' spin on one Pd, it has 1 B at 1.92 Å, 2 N at 2.04 Å and 4 Al at 2.55 to 2.60 Å, and 2 N atoms have moved 0.8 Å away from it.", "Where Pd has a partly filled d or f shell, its levels are less sure, since its starting structures and spins come mostly from semilocal functionals, and a hybrid too can misplace such a shell.", "HSE06 often makes so wide a gap too narrow, by a few tenths of an eV or, in the widest, by over 2 eV, so levels may lie further from one edge or both than is given, and one just inside the true gap may be missed.", "At a charge of +3 and +2 it has in effect taken one B's site in the first supercell, so the atom without a site is the host's."], "on DD-RSH-CAM": ["Our DFT code then relaxed the perfect cell and 15 of the defect's structures in DD-RSH-CAM, on the same lattice. The perfect cell's atoms hardly moved. The valence-band top and the gap of 5.89 eV are DD-RSH-CAM's by our DFT code for the crystal's own cell, whose atoms were relaxed likewise, but on a k-mesh and with its symmetry kept. That hardly changed the gap. DD-RSH-CAM's share of exact exchange falls from 100% at short range to 23% at long range, which is the inverse of the crystal's electronic permittivity, and is half way between at 0.3 Å.", "At each structure's end our DFT code searched for a lower electronic state, with the net spin free. The atoms were held in that search, so it can miss a state that is lower only once they have moved. For the states that count it found none more than 0.03 eV lower.", "Last, this hybrid relaxed the defect straight from each supplied structure. At +4, +3, +2, −2, −3 and −4 that gave the state that counts, whose gain on relaxing is from there.", "With r²SCAN, VASP also relaxed the states that are stable or nearly so in a larger supercell, of 240 atoms whose images lie 14.4 Å apart, and corrected them likewise. That changed their energies by −0.15 eV at +4, +0.01 eV at +3, +0.08 eV at +2, −0.13 eV at +1, −0.11 eV at 0, −0.14 eV at −1, −0.31 eV at −2, −0.12 eV at −3 and −0.61 eV at −4. DD-RSH-CAM wasn't run in that cell, and its energies at those charges are given the same changes. Any other charge takes the change of the nearest one that was repeated.", "As the Fermi level rises through the gap, the defect's charge goes from +3 to +2, then 0, then −2, then −3, then −4. (+3/+2) lies 1.08 eV above the valence-band top and 4.81 eV below the conduction-band bottom. (+2/0) lies 2.32 eV above the valence-band top and 3.58 eV below the conduction-band bottom. It takes more than one electron at once (negative U), and there the charge +1 lies 0.23 eV higher. (0/−2) lies 5.05 eV above the valence-band top and 0.84 eV below the conduction-band bottom. It takes more than one electron at once (negative U), and there the charge −1 lies 0.14 eV higher. (−2/−3) lies 5.73 eV above the valence-band top and 0.16 eV below the conduction-band bottom. (−3/−4) lies 5.83 eV above the valence-band top and 0.06 eV below the conduction-band bottom.", "Counting from the valence-band top, the study from r²SCAN's energies, in HSE06's gap of 5.1 eV, has (+3/+2) at 0.94 eV; (+2/0) at 1.69 eV; (0/−2) at 4.55 eV. That puts (+3/+2) 4.14 eV, (+2/0) 3.39 eV and (0/−2) 0.53 eV below HSE06's conduction-band bottom.", "At a charge of +2, it has 3 N at 2.08 Å, and one B atom has moved 3.7 Å away from it. At a charge of +3, with one unpaired electron and 55% of the atoms' spin on one Pd, it has 4 N at 2.03 to 2.40 Å, and one B atom has moved 3.7 Å away from it. At a charge of 0, it has 1 B at 1.87 Å, 2 N at 2.07 Å and 4 Al at 2.45 to 2.60 Å, and 2 N atoms have moved 0.8 Å away from it. At a charge of −2, it has 1 B at 1.78 Å, and one N atom has moved 1.4 Å away from it. At a charge of −3, with one unpaired electron and 65% of the atoms' spin on one Pd, one B, one Al and one N, it has 1 B at 1.89 Å, and one B atom has moved 2.0 Å away from it.", "The defect's own relaxation in DD-RSH-CAM gained 0.07 eV at +4, 0.03 eV at +3, 0.03 eV at +2, 0.03 eV at +1, 0.02 eV at 0, 0.02 eV at −1, 0.03 eV at −2, 0.04 eV at −3 and 0.02 eV at −4.", "The following capture's numbers are only for information, and aren't settled, since one of its two states isn't counted as stable. At a charge of +2 the defect can capture an electron from the conduction-band bottom, which frees 3.35 eV. The atoms then rearrange, by 13.5 amu^½ Å in mass-weighted distance, and give 0.51 eV to phonons, so the emission peaks at 2.84 eV. That relaxation includes its change of +0.13 eV from the first supercell to the larger one in r²SCAN, since that cell changed the two charges' energies unequally. An atom moves by 1.5 Å or more, even to the nearest copy of the final structure. Any error in DD-RSH-CAM's gap passes into these energies. So this capture's relaxation may include a step from one well to another, which one pair of parabolas doesn't describe, and no phonon energy, Huang–Rhys factor, barrier or width is given. This capture is at the level (+2/+1), 2.55 eV above the valence-band top and 3.35 eV below the conduction-band bottom. That isn't among the levels above, since the state at a charge of +1 misses being stable by 0.23 eV where it comes nearest. In that state, with one unpaired electron and 55% of the atoms' spin on one Pd, it has 1 B at 1.92 Å, 2 N at 2.04 Å and 4 Al at 2.56 to 2.59 Å, and one B atom has moved 0.8 Å away from it.", "Where Pd has a partly filled d or f shell, its levels are less sure, since its starting structures and spins come mostly from semilocal functionals, and a hybrid too can misplace such a shell. That near the conduction-band bottom, and at so high a charge, (−2/−3) and (−3/−4) may not lie in the gap at all, given the error of the correction for the cell's size.", "The charge −3 is stable by only 0.05 eV, which is within this method's error, so it may not be stable at all. In the study in r²SCAN, the last electron at a charge of −3 and −4 is bound hardly more deeply, if at all, than one that traps itself in the perfect crystal, which gains perhaps 0.32 eV with its self-interaction avoided. So it may belong or pass to the host, and those charges may not be stable.", "At a charge of +3, +2 and −3 it has in effect taken one B's site in the first supercell, so the atom without a site is the host's."]}, "run_times": ["HSE06 single point, with a search for lower states, in our DFT code (96 atoms): 156 s on 8 vCPUs (AMD EPYC).", "HSE06 relaxation, with a search for lower states, in our DFT code, 10 runs (96 to 97 atoms): 151 to 1,594 s each on 8 vCPUs (AMD EPYC, Intel Xeon).", "HSE06 band edges of the host in our DFT code (16 atoms): 18 s on 16 vCPUs (AMD EPYC).", "HSE06 relaxation of the host's own cell in our DFT code (16 atoms): 50 s on 8 vCPUs (AMD EPYC).", "HSE06 band edges of the host in our DFT code (16 atoms): 128 s on 8 vCPUs (Intel Xeon).", "DD-RSH-CAM single point, with a search for lower states, in our DFT code (96 atoms): 243 s on 8 vCPUs (AMD EPYC).", "DD-RSH-CAM relaxation, with a search for lower states, in our DFT code, 10 runs (96 to 97 atoms): 151 to 2,330 s each on 8 vCPUs (AMD EPYC, Intel Xeon).", "DD-RSH-CAM band edges of the host in our DFT code (16 atoms): 27 s on 16 vCPUs (AMD EPYC).", "DD-RSH-CAM relaxation of the host's own cell in our DFT code (16 atoms): 93 s on 8 vCPUs (AMD EPYC).", "DD-RSH-CAM band edges of the host in our DFT code (16 atoms): 83 s on 8 vCPUs (AMD EPYC).", "HSE06 relaxation, with a search for lower states, in our DFT code, 7 runs (97 atoms): 15 to 26 s each on one H100.", "HSE06 single point, with a search for lower states, in our DFT code (97 atoms): 17 s on one H100.", "DD-RSH-CAM relaxation, with a search for lower states, in our DFT code, 7 runs (97 atoms): 25 to 39 s each on one H100.", "DD-RSH-CAM single point, with a search for lower states, in our DFT code (97 atoms): 25 s on one H100.", "HSE06 single point of a reference in our DFT code (1 atoms): 34 s on 8 vCPUs (Intel Xeon).", "r²SCAN single point, with a search for lower states, in our DFT code, 5 runs (96 to 97 atoms): 30 to 181 s each on 8 vCPUs (AMD EPYC, AMD EPYC 9755, Intel Xeon).", "r²SCAN single point of a reference in our DFT code (1 atoms): 3 s on 8 vCPUs (AMD EPYC).", "G₀W₀ of the host in our DFT code (16 atoms): 20 s on 16 vCPUs (AMD EPYC).", "G₀W₀ of a doped supercell in our DFT code, 3 runs (97 atoms): 41 to 103 s each on 16 vCPUs (AMD EPYC, AMD EPYC 9755)."]}